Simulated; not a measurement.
{"formula": "ZrNi4P2", "space_group": "P4_2/mnm", "property": "phonon spectrum", "method": {"name": "harmonic phonons by finite displacements in r²SCAN", "program": "The DFT code for the forces and phonopy 4.13 for the interpolation, with our own scripts for the force constants and sums", "known_error": "In our tests on crystals that r²SCAN makes metals without moments, the entropy at 298 K was typically 2% from the measured one and at worst 13% too low (13 crystals), the highest optical frequency at Γ, without any longitudinal shift, typically 4% and at worst 14% (14), and the zone's boundary wasn't tested."}, "notes": ["The force constants are from frozen waves at 7 distinct wavevectors, on a superlattice that is at least 14 Å across.", "The electrons are smeared by 0.15 eV, which weakens any anomaly that comes from the Fermi surface.", "The sums over the modes are given whether or not the crystal survives to each temperature, and leave out anharmonicity, thermal expansion and the electrons' part.", "The k-points can move a metal's low modes far: in our tests a denser mesh raised one by half in one metal, and made a large imaginary one real in another.", "An instability that the Fermi surface causes between the calculated wavevectors could be missed, as could a weak one to a uniform strain.", "The Debye temperature is that of a Debye spectrum with the same mean frequency, and can lie far from the usual one, which rests on the sound waves.", "The dispersion's lines are in the reciprocal axes of the conventional cell, and run from Γ up to the wave that doubles the primitive cell. A point with * is interpolated, which is least sure for the lowest branches, and can make a real mode imaginary."], "structure": {"cell": {"a": 6.895, "c": 3.546}, "sites": [["Zr", "2a", 0, 0, 0], ["Ni", "8i", 0.1656, 0.5843, 0], ["P", "4f", 0.2803, 0.2803, 0]], "relaxed_in": "r²SCAN", "starting_structure": "a calculated one from the Materials Project"}, "values": {"has_imaginary_modes": false, "highest_frequency_cm-1": 411, "optical_frequencies_at_gamma_cm-1": [124, 137, 138, 141, 141, 145, 147, 153, 153, 164, 165, 165, 167, 189, 189, 192, 198, 198, 201, 209, 209, 217, 233, 251, 251, 277, 294, 315, 330, 334, 334, 371, 374, 377, 377, 377, 377, 381, 387], "frequencies_at_zone_boundary_cm-1": {"X": [81, 81, 84, 84, 128, 128, 139, 139, 141, 141, 149, 149, 166, 166, 173, 173, 183, 183, 190, 190, 196, 196, 201, 201, 224, 224, 268, 268, 272, 272, 320, 320, 333, 333, 372, 372, 375, 375, 379, 379, 383, 383], "M": [93, 93, 100, 100, 107, 107, 120, 120, 137, 137, 173, 173, 180, 180, 184, 184, 186, 186, 190, 190, 191, 191, 199, 199, 221, 221, 252, 252, 277, 277, 324, 324, 327, 327, 376, 376, 376, 376, 379, 379, 379, 379], "A": [119, 119, 131, 131, 135, 135, 141, 141, 144, 144, 160, 160, 160, 160, 165, 165, 186, 186, 190, 190, 205, 205, 225, 225, 240, 240, 258, 258, 264, 264, 312, 312, 316, 316, 379, 379, 381, 381, 404, 404, 411, 411], "R": [127, 127, 133, 133, 137, 137, 144, 144, 145, 145, 152, 152, 168, 168, 169, 169, 177, 177, 198, 198, 200, 200, 225, 225, 233, 233, 260, 260, 273, 273, 303, 303, 322, 322, 376, 376, 379, 379, 407, 407, 409, 409], "Z": [129, 129, 135, 135, 143, 143, 145, 145, 153, 153, 157, 157, 161, 161, 170, 170, 186, 186, 187, 187, 203, 203, 216, 216, 240, 240, 246, 246, 284, 284, 312, 312, 314, 314, 375, 375, 376, 376, 407, 407, 410, 410]}, "dispersion_cm-1": {"(ζ, 0, 0)": {"ζ = 0": [0, 0, 0, 124, 137, 138, 141, 141, 145, 147, 153, 153, 164, 165, 165, 167, 189, 189, 192, 198, 198, 201, 209, 209, 217, 233, 251, 251, 277, 294, 315, 330, 334, 334, 371, 374, 377, 377, 377, 377, 381, 387], "ζ = 1/4*": [42, 44, 75, 114, 115, 134, 137, 141, 142, 144, 156, 158, 161, 166, 172, 176, 181, 185, 192, 192, 197, 202, 206, 208, 213, 231, 255, 259, 276, 286, 317, 326, 333, 334, 371, 374, 375, 377, 378, 379, 380, 386], "ζ = 1/2": [81, 81, 84, 84, 128, 128, 139, 139, 141, 141, 149, 149, 166, 166, 173, 173, 183, 183, 190, 190, 196, 196, 201, 201, 224, 224, 268, 268, 272, 272, 320, 320, 333, 333, 372, 372, 375, 375, 379, 379, 383, 383]}, "(ζ, ζ, 0)": {"ζ = 0": [0, 0, 0, 124, 137, 138, 141, 141, 145, 147, 153, 153, 164, 165, 165, 167, 189, 189, 192, 198, 198, 201, 209, 209, 217, 233, 251, 251, 277, 294, 315, 330, 334, 334, 371, 374, 377, 377, 377, 377, 381, 387], "ζ = 1/4*": [52, 61, 105, 107, 115, 120, 129, 130, 143, 143, 152, 162, 167, 176, 177, 178, 184, 186, 187, 193, 194, 197, 200, 209, 216, 229, 250, 268, 275, 280, 318, 325, 331, 334, 372, 374, 376, 377, 378, 378, 380, 385], "ζ = 1/2": [93, 93, 100, 100, 107, 107, 120, 120, 137, 137, 173, 173, 180, 180, 184, 184, 186, 186, 190, 190, 191, 191, 199, 199, 221, 221, 252, 252, 277, 277, 324, 324, 327, 327, 376, 376, 376, 376, 379, 379, 379, 379]}, "(0, 0, ζ)": {"ζ = 0": [0, 0, 0, 124, 137, 138, 141, 141, 145, 147, 153, 153, 164, 165, 165, 167, 189, 189, 192, 198, 198, 201, 209, 209, 217, 233, 251, 251, 277, 294, 315, 330, 334, 334, 371, 374, 377, 377, 377, 377, 381, 387], "ζ = 1/4*": [84, 84, 128, 138, 138, 138, 140, 143, 143, 145, 149, 158, 159, 162, 162, 166, 184, 184, 184, 195, 195, 208, 217, 226, 226, 233, 246, 246, 278, 291, 315, 318, 323, 323, 373, 373, 376, 377, 387, 395, 395, 396], "ζ = 1/2": [129, 129, 135, 135, 143, 143, 145, 145, 153, 153, 157, 157, 161, 161, 170, 170, 186, 186, 187, 187, 203, 203, 216, 216, 240, 240, 246, 246, 284, 284, 312, 312, 314, 314, 375, 375, 376, 376, 407, 407, 410, 410]}}, "density_of_states": {"bin_width_cm-1": 25, "percent_of_modes": [0, 0, 1, 2, 6, 14, 15, 12, 9, 4, 6, 2, 7, 2, 3, 13, 3]}, "mean_frequency_cm-1": 231, "mean_frequency_by_element_cm-1": {"Zr": 158, "Ni": 201, "P": 326}, "debye_temperature_of_the_mean_frequency_K": 443, "widest_gap_cm-1": 36, "branch_groups": [{"branches": 30, "range_cm-1": [0, 294], "kinetic_energy_percent": {"Ni": 72, "Zr": 19}}, {"branches": 4, "range_cm-1": [303, 335], "kinetic_energy_percent": {"P": 74, "Ni": 21}}, {"branches": 8, "range_cm-1": [371, 411], "kinetic_energy_percent": {"P": 81, "Ni": 19}}], "zero_point_energy_meV_per_atom": 42.9, "vibrational_free_energy_meV_per_atom": {"50 K": 43, "100 K": 41, "200 K": 28, "298 K": 6, "600 K": -103, "1000 K": -307}, "vibrational_entropy_J_per_K_mol_atoms": {"50 K": 1.3, "100 K": 6.4, "200 K": 17.5, "298 K": 25.9, "600 K": 42.3, "1000 K": 54.8}, "isochoric_heat_capacity_J_per_K_mol_atoms": {"50 K": 3.7, "100 K": 11.8, "200 K": 19.6, "298 K": 22.2, "600 K": 24.2, "1000 K": 24.7}, "isochoric_specific_heat_at_298_K_J_per_g_K": 0.401, "mean_on_site_force_constant_N_per_m": {"Zr": 145, "Ni": 158, "P": 207}, "rms_displacement_along_one_axis_at_298_K_Å": {"Zr": 0.065, "Ni": 0.07, "P": 0.065}, "rms_displacement_along_one_axis_at_0_K_Å": {"Zr": 0.036, "Ni": 0.04, "P": 0.044}, "rms_displacement_by_axis_at_298_K_Å": {"Zr": {"c": 0.064, "perpendicular to c": 0.066}, "Ni": {"c": 0.069, "perpendicular to c": 0.071}, "P": {"c": 0.059, "perpendicular to c": 0.068}}}, "ground_state": {"method": "r²SCAN", "program": "dft", "energy_above_hull_meV_per_atom": 0, "magnetic_order": "none"}, "notes_on_the_results": {"notes": ["The zone's boundary is listed only where a wave doubles the cell. The softest mode there has 67% of its kinetic energy on Ni, 20% on Zr and 13% on P, and moves the atoms mostly perpendicular to c. Ni moves furthest."]}, "run_times": {"this_property": ["r²SCAN single point (14 atoms, 512 k-points): 21 s on 4 vCPUs (AMD EPYC).", "r²SCAN single point, 43 runs: from 30 s (14 atoms, 512 k-points) to 5.3 min (56 atoms, 128 k-points) on 16 vCPUs, summing to 84 min.", "phonopy, phonon spectrum and thermal properties from given force constants (14 atoms): 2 s on 4 vCPUs (AMD EPYC).", "phonopy, phonon density of states from given force constants (14 atoms): 1 s on 4 vCPUs (AMD EPYC).", "phonopy, phonon dispersion from given force constants (14 atoms): 1 s on 4 vCPUs (AMD EPYC).", "Together these used 22 vCPU-hours."]}}